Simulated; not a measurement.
{"formula": "Ba6Pd2TlBr3", "space_group": "C2/m", "property": "orbital make-up of the electronic states", "method": {"name": "r²SCAN+rVV10, with Löwdin's projections of the states", "program": "our DFT code", "known_error": "In our tests on 61 crystals, our DFT code and VASP agreed within 0.05 eV on a centre and 1 point on a share nine times in ten, but another choice of orbitals often changes a share by 10 to 60% of itself, and typically moves a centre by 0.1 eV, or by 0.3 for an early metal's d and 0.7 for a metal's p."}, "notes": ["Our DFT code projects the states on free atoms' orbitals, made orthogonal by Löwdin's method, and our own script averages over energy, so counts and shares are approximate.", "A shell's centre is the mean energy of the middle 80% of its filled states, over all its element's atoms, and its marks are the means around their 10% and 90% points. Its count includes its share of the bonds, so a formally empty shell has one too.", "Energies are from the Fermi level, and states are counted down to −12 eV, or −17 for Ba 5p, Tl 6s, Tl 6p and Br 4p. A shell may have gaps between its marks, so its centre is a mean and needn't be a level. Weight in a distant band can pull a mark far out, and the centre too.", "Densities of states are of both spins, and are converged to about 5%, except beside narrow peaks and in dips. Those at the Fermi level are averaged over about 0.1 eV, so beside a steep edge they take in its tail.", "The rest of the states lies in shells that aren't named, such as most elements' outer s, or in no orbital, as between the atoms. Most metals' empty p shells aren't projected on, so their neighbours' counts and shares take in part of that weight.", "The empty d shell of Ba is projected on for the shares, and not for the counts.", "The d shell of Ba is wide enough to take in part of the neighbours' states, so its weight at the Fermi level can be too high.", "These states are calculated without spin–orbit coupling, which would split Ba 5p, Br 4p and Tl 6p."], "values": {"filled_shells": {"Ba 5p": {"electrons_per_atom": 5.9, "centre_eV": -14.42, "lower_mark_eV": -14.6, "upper_mark_eV": -14.3}, "Pd 4d": {"electrons_per_atom": 9.7, "centre_eV": -2.88, "lower_mark_eV": -3.1, "upper_mark_eV": -2.8}, "Tl 6s": {"electrons_per_atom": 1.7, "centre_eV": -6.25, "lower_mark_eV": -6.8, "upper_mark_eV": -5.4}, "Tl 6p": {"electrons_per_atom": 3.3, "centre_eV": -0.51, "lower_mark_eV": -4.0, "upper_mark_eV": -0.1}, "Br 4p": {"electrons_per_atom": 5.8, "centre_eV": -5.47, "lower_mark_eV": -5.8, "upper_mark_eV": -5.1}}, "states_at_the_fermi_level_per_eV_per_atom": 0.48, "mean_states_per_eV_per_atom_in_ranges_from_the_fermi_level": {"−1.5 to 0 eV": 0.33, "−0.3 to 0 eV": 0.56, "0 to 0.3 eV": 0.49, "0 to 1.5 eV": 0.7}, "shares_at_the_fermi_level_percent": {"Ba 5d": 60, "Tl 6p": 17, "Br 4p": 2, "Pd 4d": 1, "the rest": 20}, "states_at_the_fermi_level_per_eV_per_atom_of_its_element": {"Ba 5d": 0.58, "Pd 4d": 0.026, "Tl 6s": 0.012, "Tl 6p": 0.98, "Br 4p": 0.034}}, "structure": {"cell": {"a": 21.281, "b": 4.561, "c": 9.946, "beta": 108.58}, "sites": [["Ba", "4i", 0.1661, 0, 0.1044], ["Ba", "4i", 0.1763, 0, 0.5605], ["Ba", "4i", 0.4916, 0, 0.7434], ["Pd", "4i", 0.3329, 0, 0.6672], ["Tl", "2a", 0, 0, 0], ["Br", "2c", 0, 0, 0.5], ["Br", "4i", 0.334, 0, 0.1722]], "relaxed_in": "r²SCAN+rVV10", "starting_structure": "a calculated one from the Alexandria database"}, "ground_state": {"method": "r²SCAN+rVV10", "program": "our DFT code", "energy_above_hull_meV_per_atom": 52, "magnetic_order": "none"}, "notes_on_the_results": {"notes": ["Within 1.5 eV of the Fermi level the density of states, per eV and atom and averaged over about 0.1 eV, is highest (0.95) at the upper end of that range. Unaveraged, it is under 0.002, as in a gap or a very light band, from about −1.57 to −1.22 eV."]}, "run_times": {"this_property": ["Our DFT code, r²SCAN+rVV10 single point with density of states, 2 runs (12 atoms, 256 k-points, 1,575-point k-mesh for the density of states): 1.9 to 3.0 min each on 16 vCPUs (Intel Xeon).", "Of these, the runs added for the analysis of the shells (methods run: r²SCAN+rVV10) used 48 vCPU-minutes.", "Of these, the runs added for the analysis of the Fermi level (methods run: r²SCAN+rVV10) used 31 vCPU-minutes.", "A calculation may also rest on runs that weren't added for it."]}}